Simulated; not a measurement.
{"formula": "Na3FeF6", "space_group": "P2_1/c", "property": "electric field gradients and quadrupole couplings", "method": {"name": "r²SCAN+U (U = 2.5 eV on Fe)", "program": "dft", "known_error": "In our tests on 74 crystals, none a known magnet or with a U, 83 quadrupole couplings lay typically 10% from the measured ones, but small ones can be far off, and in four salts with nearly degenerate d orbitals Fe's Mössbauer splittings were mostly 1.6 to 3 times too large."}, "notes": ["The gradients are for atoms at rest. Vzz is the tensor's principal value of largest size. A coupling is the size of eQVzz/h, for the isotope's tabulated quadrupole moment Q (Stone, IAEA, INDC(NDS)-0833, 2021). A site's number counts its element's sites in the structure's order.", "The gradients are those of the magnetic state, whose order, uneven filling of the orbitals or slight distortion can give a site a gradient or an asymmetry that the structure's symmetry forbids. Where it makes a site's atoms differ, the largest is given. An NQR line leaves out the hyperfine field of that order, which would split it.", "The remaining notes are on the crystal's structure and ground state.", "In our tests on five chlorides and bromides, the gap in r²SCAN with a U was up to 1.5 eV too narrow. We have tested no fluoride, whose gap may be several eV too narrow.", "r²SCAN+U can choose the wrong magnetic order, or give one to a crystal that really has none."], "caution": "Some of these results are doubtful; see the notes after them.", "structure": {"cell": {"a": 5.453, "b": 5.727, "c": 9.543, "beta": 124.14}, "sites": [["Na", "2a", 0, 0, 0], ["Na", "4e", 0.2237, 0.0622, 0.7437], ["Fe", "2d", 0.5, 0, 0.5], ["F", "4e", 0.1565, 0.1786, 0.4459], ["F", "4e", 0.2562, 0.7193, 0.4252], ["F", "4e", 0.3945, 0.0589, 0.2717]], "relaxed_in": "r²SCAN+U (U = 2.5 eV on Fe)", "starting_structure": "a measured one from the Crystallography Open Database"}, "values": {"sites": {"Na1": {"Vzz_1e21_V_per_m2": -0.51, "asymmetry": 0.41, "Vzz_axis": "at 17° to its shortest bond (to F)", "isotope": "23Na", "quadrupole_coupling_size_MHz": 1.29, "highest_NQR_line_MHz": 0.663}, "Na2": {"Vzz_1e21_V_per_m2": -0.75, "asymmetry": 0.8, "Vzz_axis": "towards a neighbouring F", "isotope": "23Na", "quadrupole_coupling_size_MHz": 1.88, "highest_NQR_line_MHz": 1.04}, "Fe": {"Vzz_1e21_V_per_m2": 0.78, "asymmetry": 0.9}, "F1": {"Vzz_1e21_V_per_m2": 5.7, "asymmetry": 0.15}, "F2": {"Vzz_1e21_V_per_m2": 6.04, "asymmetry": 0.16}, "F3": {"Vzz_1e21_V_per_m2": 5.83, "asymmetry": 0.18}}}, "ground_state": {"method": "r²SCAN+U", "program": "dft", "energy_above_hull_meV_per_atom": 0, "magnetic_order": "antiferromagnetic", "kind_of_order_is_decided_in_this_method": false}, "notes_on_the_results": {"notes": ["Where the asymmetry is near 1, Vzz's sign and axis say little.", "The remaining notes are on the crystal's structure and ground state.", "The crystal's relaxation began in space group P2_1 with 20 atoms in the primitive cell, and ended within 0.03 Å of the higher symmetry of space group P2_1/c.", "The magnetic order is undecided, since the lowest states are too close to rank with confidence."]}, "run_times": {"this_property": ["r²SCAN+U single point with electric field gradients (20 atoms, 160 k-points, spin-polarised): 52 s on 16 vCPUs (AMD EPYC)."]}}